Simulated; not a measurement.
{"formula": "Bi2Se3", "space_group": "R-3m", "property": "a dopant's or impurity's charge states, levels and formation energy", "of": {"defect": "Hf on Bi's site"}, "series": ["Guests on Bi's site in Bi2Se3 (R-3m)", "Hf on Bi's site in different crystals"], "results": {"r²SCAN+rVV10": {"method": {"name": "r²SCAN+rVV10 supercell at one k-point, searched from several starting structures in PBEsol, corrected for its size, and set against HSE06's band edges, with the energies of the states that are stable or nearly so from a larger supercell of 95 atoms at four k-points", "program": "VASP 6.6.1 for the supercells and the alignment of the band edges, and our DFT code for the host's permittivities, gap in HSE06 and competing phases, with our own scripts for the search, the relaxations and the size correction", "known_error": "As it's run here, against 33 measured levels of 4d and 5d metals on a site (21 in Si or Ge), this method was 0.18 eV off on average, or 14% of the gap (35% at worst), and mostly too high, where guessing mid-gap is 26% off. Any that it didn't find in the gap (5) count as at its edge. That passed our mark. As it's run here, 16 levels of single donors were 0.12 eV from measured ones on average, or 39% of their mean depth. It gave no value for 4 more, which may be the harder ones. For impurities of all sorts it missed our pass mark in Ge, since it lacked over a fifth of the levels and it often mistook the change from one guest to another: 29 levels were 24% of the gap off on average, and mostly too high. The tests of the method as it's run here weren't blind: the calculation, and our rules for which values count, were refined after results on those cases had been seen, though nothing was fitted to them. With earlier builds and no larger supercell, a blind test missed our pass mark on 20 donors, whose depths were 0.15 eV from measured ones on average (75% of the mean depth). Formation energies were checked only for 8 interstitial 3d metals in Si, and were 0.43 eV (16%) from measured ones on average, and mostly too low.", "formation_energies": "They are VASP's, all raised by 0.01 eV, which is our DFT code's difference from it on single points at a charge of +1, each with its own elements. That is because VASP's PAW files here are lighter."}, "values": {"host_band_gap_in_HSE06_eV": 0.81, "stable_charges": [1, 0], "further_charges_may_be_stable": true, "transition_levels": [{"charges": "+1/0", "rests_on": "a hydrogen-like model with r²SCAN's band mass", "above_valence_band_eV": 0.81, "below_conduction_band_eV": 0.0, "kind": "shallow donor"}], "formation_energy_with_fermi_level_at_valence_band_top_eV": {"+1": -0.29, "0": 0.52}, "formation_energy_with_fermi_level_in_mid_gap_eV": 0.11, "growth_for_these_energies": {"favours_the_defect": "most", "chemical_potentials_from_elements_at_0_K_eV": {"Hf": -3.17, "Bi": 0.0}, "in_equilibrium_with": ["elemental Bi", "solid HfSe₂ from the Materials Project"]}}, "bader_charges": {"method": "Bader's partition of r²SCAN+rVV10's density in our DFT code, on VASP's structures and spins, in units of e. They are usually much smaller than formal charges.", "by_the_cell's_charge": {"+1": {"guest": 2.09, "atom_that_it_replaces": 1.11, "nearest_neighbours": [{"element": "Se", "count": 6, "mean_charge": -0.89, "in_the_perfect_crystal": -0.78}]}}}, "second_code": {"method": "Our DFT code repeated the stable states in r²SCAN+rVV10 as single points on VASP's structures and spins, with its own PAW files and its own energies of the elements. It then searched each for a lower electronic state, with the spin free and the atoms held. The structures, the band edges, any change in a larger supercell and any hydrogen-like estimate are taken from the first calculation, so those aren't checked.", "formation_energy_from_the_elements_in_mid_gap": {"VASP_eV": -3.06, "dft_eV": -3.06, "difference_as_percent": 0.1}, "search_by_charge": {"+1": "It found no state more than 0.05 eV lower."}}}, "HSE06": {"method": {"name": "HSE06 supercell at one k-point, with the atoms relaxed from where r²SCAN+rVV10 left them after a search in PBEsol, and corrected for its size, with r²SCAN+rVV10's changes of energy in a larger supercell of 95 atoms at four k-points", "program": "Our DFT code, after the semilocal runs in VASP 6.6.1, with our own scripts for the search, the relaxations and the size correction", "known_error": "As it's run here, against 33 measured levels of 4d and 5d metals on a site (21 in Si or Ge), this method was 0.12 eV off on average, or 10% of the gap (32% at worst), and mostly too high, where guessing mid-gap is 26% off. Any that it didn't find in the gap (6) count as at its edge. That passed our mark. As it's run here, 19 levels of single donors were 0.10 eV from measured ones on average, or 32% of their mean depth. It gave no value for 1 more, which may be the harder ones. For impurities of all sorts it missed our pass mark in Ge, since it lacked over a fifth of the levels and it often mistook the change from one guest to another: 30 levels were 24% of the gap off on average, and mostly too high. The tests of the method as it's run here weren't blind: the calculation, and our rules for which values count, were refined after results on those cases had been seen, though nothing was fitted to them. With an earlier build of VASP, no larger supercell and the atoms held, a blind test missed our pass mark on 20 donors, whose depths were 0.13 eV from measured ones on average (59% of the mean depth)."}, "values": {"host_band_gap_eV": 0.84, "stable_charges": [1, 0], "further_charges_may_be_stable": true, "transition_levels": [{"charges": "+1/0", "rests_on": "a hydrogen-like model with r²SCAN's band mass", "above_valence_band_eV": 0.84, "below_conduction_band_eV": 0.0, "kind": "shallow donor"}]}}, "DD-RSH-CAM": {"method": {"name": "DD-RSH-CAM supercell at one k-point, with the atoms relaxed from where r²SCAN+rVV10 left them after a search in PBEsol, and corrected for its size, with r²SCAN+rVV10's changes of energy in a larger supercell of 95 atoms at four k-points", "program": "Our DFT code, after the semilocal runs in VASP 6.6.1, with our own scripts for the search, the relaxations and the size correction", "known_error": "As it's run here, against 31 measured levels of 4d and 5d metals on a site (21 in Si or Ge), this method was 0.17 eV off on average, or 13% of the gap (32% at worst), and mostly too high, where guessing mid-gap is 25% off. Any that it didn't find in the gap (6) count as at its edge. That passed our mark. It gave no value for 2 more. As it's run here, 20 levels of single donors were 0.15 eV from measured ones on average, or 50% of their mean depth, and mostly too deep. For impurities of all sorts it missed our pass mark in Ge, since it lacked over a fifth of the levels and it often mistook the change from one guest to another: 30 levels were 23% of the gap off on average, and mostly too high. The tests of the method as it's run here weren't blind: the calculation, and our rules for which values count, were refined after results on those cases had been seen, though nothing was fitted to them. With an earlier build of VASP, no larger supercell and the atoms held, a blind test missed our pass mark on 17 donors, whose depths were 0.19 eV from measured ones on average (79% of the mean depth)."}, "values": {"host_band_gap_eV": 0.75, "stable_charges": [1, 0], "further_charges_may_be_stable": true, "transition_levels": [{"charges": "+1/0", "rests_on": "a hydrogen-like model with r²SCAN's band mass", "above_valence_band_eV": 0.75, "below_conduction_band_eV": 0.0, "kind": "shallow donor"}]}}}, "agreement": "The functionals r²SCAN+rVV10, HSE06 and DD-RSH-CAM agree that this defect can turn positive (a donor level), and that it is stable at a charge of +1 and 0. A level counts here however deep it is, and needn't dope the crystal. Further charges may be stable in each. The one level that can be compared is (+1/0): r²SCAN+rVV10, HSE06 and DD-RSH-CAM make it shallow by the same hydrogen-like model, and differ by under 1% of the gap. These results aren't independent: the hybrids start from r²SCAN+rVV10's structures and spins, or from each other's, and try no other charge, and r²SCAN+rVV10 takes HSE06's band edges.", "formation_energy_from_the_elements_in_mid_gap": {"about": "The guest comes from its element at 0 K, and any atom that it replaces returns to its own, so no compound limits their chemical potentials. The Fermi level is in the middle of HSE06's gap, and each method has its own lowest charge there. The elements have r²SCAN's structures and magnetic orders in each method, but for weak moments and moves worth under 0.05 eV, and any change that r²SCAN found in a larger supercell is added in each. Unless it's noted otherwise, the r²SCAN and rev-vdW-DF2 values are VASP's, shifted by our DFT code's difference from it on single points in r²SCAN. The HSE06 value comes from the same code and supercells as its levels, with no dispersion forces. The rev-vdW-DF2 value comes from single points in VASP on r²SCAN's structures and spins, at each charge within 0.5 eV of the lowest in r²SCAN. HSE06's and rev-vdW-DF2's formation energies haven't been checked against measurements. HSE06's value rests on elemental Hf, and a hybrid is poorly suited to a metal with partly filled d bands.", "r²SCAN+rVV10": {"program": "VASP, shifted towards our DFT code", "charge": 1, "energy_eV": -3.06}, "HSE06": {"program": "our DFT code", "charge": 1, "energy_eV": -3.32, "by_charge_with_fermi_level_at_valence_band_top_eV": {"+1": -3.74}}, "rev-vdW-DF2": {"program": "VASP, shifted towards our DFT code", "charge": 1, "energy_eV": -2.68}, "agreement": {"on_the_sign": "they agree", "spread_eV": 0.64, "spread_as_percent_of_the_mean_size": 21}}, "explaining_quantities": {"about": "These are for the first supercell, and the charges that came out stable, except those whose energy is only an estimate. Each functional relaxes from the last one's structure, and stops once it's predicted to gain under 8 meV more (16 in r²SCAN, after its first step), so distances may be a few hundredths of an Å off its own minimum, or still the last one's. One k-point can split bonds that should be equal, by as much as 6% for a soft centre in a narrow gap, and so a splitting of that size doesn't show a real distortion. A guest's move off its site may be false too. Orbitals are Kohn–Sham ones at the supercell's one k-point, which misses the band edges, and count from that functional's own valence-band top with no correction for the cell's charge, so they aren't transition levels. The nearest atoms needn't all be bonded.", "host_band_edges_on_r²SCAN+rVV10's_structure_with_the_mean_potentials_aligned": {"r²SCAN+rVV10": {"valence_band_top_eV": 0.0, "conduction_band_bottom_eV": 0.59}, "HSE06": {"valence_band_top_eV": -0.17, "conduction_band_bottom_eV": 0.64}}, "host_static_permittivity_in_r²SCAN_principal_values": [14.5, 81.7, 81.7], "r²SCAN+rVV10": {"moments_and_shares": "within VASP's atomic spheres", "nearest_atoms_of_the_replaced_atom_Å": {"Se": [2.84, 2.85, 2.86, 3.07, 3.07, 3.07]}, "by_charge": {"+1": {"nearest_atoms_Å": {"Se": [2.67, 2.67, 2.67, 2.75, 2.76, 2.76]}, "guest_off_its_site_Å": 0.18, "largest_move_of_a_host_atom_Å": 0.29, "the_cell's_moment_μB": 0, "highest_filled_orbital": {"eV": -0.33, "percent_on_the_guest": 1}, "lowest_empty_orbital": {"eV": 1.14, "percent_on_the_guest": 2}}}}, "HSE06": {"moments_and_shares": "Hirshfeld's and Voronoi's, in our DFT code", "nearest_atoms_of_the_replaced_atom_Å": {"Se": [2.84, 2.84, 2.85, 3.06, 3.06, 3.07]}, "by_charge": {"+1": {"nearest_atoms_Å": {"Se": [2.67, 2.67, 2.67, 2.73, 2.74, 2.74]}, "guest_off_its_site_Å": 0.2, "largest_move_of_a_host_atom_Å": 0.29, "the_cell's_moment_μB": 0, "highest_filled_orbital": {"eV": -0.34, "percent_on_the_guest": 1}, "lowest_empty_orbital": {"eV": 1.4, "percent_on_the_guest": 1}}}}, "DD-RSH-CAM": {"moments_and_shares": "Hirshfeld's and Voronoi's, in our DFT code", "nearest_atoms_of_the_replaced_atom_Å": {"Se": [2.84, 2.84, 2.85, 3.07, 3.07, 3.07]}, "by_charge": {"+1": {"nearest_atoms_Å": {"Se": [2.67, 2.67, 2.68, 2.74, 2.74, 2.74]}, "guest_off_its_site_Å": 0.2, "largest_move_of_a_host_atom_Å": 0.29, "the_cell's_moment_μB": 0, "highest_filled_orbital": {"eV": -0.36, "percent_on_the_guest": 1}, "lowest_empty_orbital": {"eV": 1.31, "percent_on_the_guest": 2}}}}}, "structure": {"host": {"relaxed_in": "r²SCAN+rVV10", "relaxed_by": "our DFT code", "cell": {"a": 4.145, "c": 29.28}, "sites": [["Bi", "6c", 0, 0, 0.3994], ["Se", "3a", 0, 0, 0], ["Se", "6c", 0, 0, 0.2143]], "starting_structure": "a measured one from the Crystallography Open Database"}, "defect_in_r²SCAN+rVV10": {"supercell_vectors_Å": [[-10.362, 3.589, 0.0], [-4.145, -4.786, -9.76], [-6.217, -5.982, 9.76]], "the_16_nearest_atoms_from_the_guest_by_charge_Å": {"+1": [["Se", -1.87, -1.09, 1.56], ["Se", 0.01, 2.17, 1.56], ["Se", 1.87, -1.09, 1.56], ["Se", 0.0, -2.21, -1.64], ["Se", -1.91, 1.1, -1.65], ["Se", 1.91, 1.11, -1.65], ["Bi", -2.07, 3.56, 0.17], ["Bi", 2.08, 3.57, 0.17], ["Bi", 4.13, 0.0, 0.18], ["Bi", -2.06, -3.59, 0.19], ["Bi", -4.14, 0.0, 0.17], ["Bi", 2.06, -3.6, 0.18], ["Bi", 2.07, -1.22, -3.7], ["Bi", -2.09, -1.21, -3.72], ["Bi", 0.01, 2.4, -3.72], ["Se", -0.01, 4.78, -1.76]]}}}, "notes": {"on all the methods": ["Charges from +1 to −1 were calculated, in a supercell of 50 atoms whose images lie 11.0 Å apart. There, at one mean-value k-point, away from Γ, VASP relaxed 16 defect structures with PBEsol, and then, with r²SCAN+rVV10, the best at each charge that the defect held. A relaxation stops, often at its first step in the second functional, once it is predicted to gain under 4 meV more in the first or 8 meV in the second (16 after its first step), and that gain is counted. One that runs out of steps may have up to 50 meV left. The size correction (after Kumagai and Oba) uses a static permittivity of 15 to 82 by axis. Of the structures in PBEsol, 4 began from random distortions, at a charge of +1. Where PBEsol left other forms near the best there, the lowest few were relaxed in r²SCAN+rVV10 too. That stage found no clearly lower state that is counted.", "Only the nearest neighbours are listed, so longer bonds may be left out.", "Every value leaves out spin–orbit coupling, which in r²SCAN+rVV10 narrows the host's gap by 0.55 eV (91%). It is strong in the 5d shell of Hf, so any level or spin that involves that shell is less sure.", "The host was relaxed with its symmetry kept. On a coarser k-mesh that both codes took, VASP's gap with the supercell's PAW files differs from our DFT code's in HSE06 by +0.001 eV (+0.1%), and in DD-RSH-CAM by +0.022 eV (+3.0%).", "DD-RSH-CAM's share of exact exchange comes from the electronic permittivity in r²SCAN, and wasn't made self-consistent. Fitted to the screening in the random-phase approximation on r²SCAN's bands, its inverse range is 1.19 Å⁻¹.", "Spin–orbit coupling closes the host's gap in r²SCAN, or nearly does, and may invert its bands, so that gap's change may understate how far the edges move.", "The search can still miss a lower structure. In 91 settled defects of a random sample, twelve further random starting structures at each charge that they held lowered the least energy at some Fermi level by over 0.1 eV in 11, in r²SCAN's first supercell. The median of those falls was 0.4 eV (17% of the gap), and the largest 1.9 eV. Counting unstable charges too, 27 of 424 states fell by over 0.1 eV. This record's values include no such further random structures.", "To scale any error here, 0.1 eV is 12% of this crystal's gap in HSE06. The tests and other runs of ours that the methods' notes cite mostly used earlier builds of the programs."], "on r²SCAN+rVV10": ["Aligned by the mean electrostatic potential, HSE06's valence-band top lies 0.17 eV below r²SCAN+rVV10's, and its conduction-band bottom 0.05 eV above r²SCAN+rVV10's, whose gap is 0.59 eV with the supercell's settings. Unless it is said below, a deep level stays put while those edges move, so its depth changes by that edge's shift.", "With r²SCAN+rVV10, VASP also relaxed the states that are stable or nearly so in a larger supercell, of 95 atoms whose images lie 14.3 Å apart, and corrected them likewise. That changed their energies by +0.17 eV at +1. In that cell they and the perfect crystal were last relaxed with four k-points in place of one, which by itself changed their energies by up to 0.18 eV. The results include those changes, while the structures are the first cell's. Any other charge takes the change of the nearest one that was repeated. Counting from the valence-band top, the first cell alone gave (+1/0) shallow, under 0.01 eV from the conduction-band bottom by a hydrogen-like model. A still larger cell might move the formation energy by up to as much again, either way.", "The level (+1/0) is shallow: no deeper state of its electron was found by a search that began in PBEsol, and a hydrogen-like model with a calculated band mass of 0.17 free-electron masses binds it by under 0.01 eV.", "At a charge of +1, it has 6 Se at 2.67 to 2.76 Å, where Bi had 6 Se at 2.85 to 3.08 Å.", "Where Hf has a partly filled d or f shell, its levels are less sure, since r²SCAN misplaces such a shell. At a charge of −1 the extra electrons spread widely from each of the search's usual starting structures that settled in PBEsol, whose conduction band lies too low. So four distorted starting structures were relaxed again at a k-point where that band lies 0.31 eV higher. None gave a settled structure with those electrons localised in the gap. A DX centre isn't ruled out.", "With the Fermi level less than 0.29 eV above the valence-band top its energy is below zero, so it would form until it had pushed the Fermi level back.", "The chemical potentials rest on energies at 0 K in r²SCAN+rVV10, by our DFT code, of the elements, the host and any competing phases, each relaxed within its symmetry and searched for lower magnetic states in small cells. Those phases were picked from lists of known and predicted crystals by earlier calculations and learned potentials' estimates, so one may have been missed. Unmeasured cells that seem to be only the host with a little of the guest weren't counted."], "on HSE06": ["Our DFT code then relaxed the perfect cell and two of the defect's structures in HSE06, on the same lattice but without dispersion forces. The perfect cell's atoms moved by up to 0.03 Å, which gained 0.04 eV, and the defect's structures were given the same moves beforehand. The valence-band top and the gap of 0.84 eV are HSE06's by our DFT code for the crystal's own cell, whose atoms were relaxed likewise, but on a k-mesh and with its symmetry kept. That widened the gap by 0.03 eV.", "At each structure's end our DFT code searched for a lower electronic state, with the net spin free. The atoms were held in that search, so it can miss a state that is lower only once they have moved. For the states that count it found none more than 0.03 eV lower.", "With r²SCAN+rVV10, VASP also relaxed the states that are stable or nearly so in a larger supercell, of 95 atoms whose images lie 14.3 Å apart, and corrected them likewise. That changed their energies by +0.17 eV at +1. In that cell they and the perfect crystal were last relaxed with four k-points in place of one, which by itself changed their energies by up to 0.18 eV. HSE06 wasn't run in that cell, and its energies at those charges are given the same changes. Any other charge takes the change of the nearest one that was repeated.", "As the Fermi level rises through the gap, the defect's charge goes from +1 to 0. (+1/0) is shallow: no deeper state of its electron was found, and a hydrogen-like model with a calculated band mass of 0.17 free-electron masses binds it by under 0.01 eV. No negative state was found to be stable in the gap.", "Counting from the valence-band top, the study from r²SCAN+rVV10's energies, in HSE06's gap of 0.81 eV on r²SCAN's structure, has (+1/0) shallow, under 0.01 eV from the conduction-band bottom by a hydrogen-like model.", "At a charge of +1, it has 6 Se at 2.67 to 2.74 Å, where Bi had 6 Se at 2.84 to 3.07 Å.", "In HSE06 some of the charge is in a band at a charge of 0, so that state is left out.", "The defect's own relaxation in HSE06 gained 0.02 eV at +1.", "Where Hf has a partly filled d or f shell, its levels are less sure, since its starting structures and spins come from semilocal functionals, and a hybrid too can misplace such a shell. At a charge of −1 the extra electrons spread widely from each of the search's usual starting structures that settled in PBEsol, whose conduction band lies too low. So four distorted starting structures were relaxed again at a k-point where that band lies 0.31 eV higher. None gave a settled structure with those electrons localised in the gap. A DX centre isn't ruled out.", "These further numbers aren't settled. A state at a charge of 0 isn't counted, since some of the charge is in a band. If it is counted, then by HSE06's own states, at +1 and 0, (+1/0) lies 0.43 eV inside the conduction band. The energy of so spread an electron depends on the cell. At its one k-point, the perfect crystal's lowest empty level lies 0.55 eV above the conduction-band bottom, and the electron gains up to 0.09 eV by exchange with itself.", "A shallow level's depth isn't the hybrid's own, since the model takes the mass and permittivity that the study in r²SCAN used."], "on DD-RSH-CAM": ["Our DFT code then relaxed the perfect cell and two of the defect's structures in DD-RSH-CAM, on the same lattice but without dispersion forces. The perfect cell's atoms moved by up to 0.01 Å, which gained 0.01 eV, and the defect's structures were given the same moves beforehand. The valence-band top and the gap of 0.75 eV are DD-RSH-CAM's by our DFT code for the crystal's own cell, whose atoms were relaxed likewise, but on a k-mesh and with its symmetry kept. That widened the gap by 0.02 eV. DD-RSH-CAM's share of exact exchange falls from 100% at short range to 6% at long range, which is the inverse of the crystal's electronic permittivity, and is half way between at 0.4 Å.", "At each structure's end our DFT code searched for a lower electronic state, with the net spin free. The atoms were held in that search, so it can miss a state that is lower only once they have moved. For the states that count it found none more than 0.03 eV lower.", "With r²SCAN+rVV10, VASP also relaxed the states that are stable or nearly so in a larger supercell, of 95 atoms whose images lie 14.3 Å apart, and corrected them likewise. That changed their energies by +0.17 eV at +1. In that cell they and the perfect crystal were last relaxed with four k-points in place of one, which by itself changed their energies by up to 0.18 eV. DD-RSH-CAM wasn't run in that cell, and its energies at those charges are given the same changes. Any other charge takes the change of the nearest one that was repeated.", "As the Fermi level rises through the gap, the defect's charge goes from +1 to 0. (+1/0) is shallow: no deeper state of its electron was found, and a hydrogen-like model with a calculated band mass of 0.17 free-electron masses binds it by under 0.01 eV. No negative state was found to be stable in the gap.", "Counting from the valence-band top, the study from r²SCAN+rVV10's energies, in HSE06's gap of 0.8 eV, has (+1/0) shallow, under 0.01 eV from the conduction-band bottom by a hydrogen-like model.", "At a charge of +1, it has 6 Se at 2.67 to 2.74 Å, where Bi had 6 Se at 2.85 to 3.08 Å.", "In DD-RSH-CAM some of the charge is in a band at a charge of 0, so that state is left out.", "The defect's own relaxation in DD-RSH-CAM gained 0.02 eV at +1.", "Where Hf has a partly filled d or f shell, its levels are less sure, since its starting structures and spins come from semilocal functionals, and a hybrid too can misplace such a shell. At a charge of −1 the extra electrons spread widely from each of the search's usual starting structures that settled in PBEsol, whose conduction band lies too low. So four distorted starting structures were relaxed again at a k-point where that band lies 0.31 eV higher. None gave a settled structure with those electrons localised in the gap. A DX centre isn't ruled out.", "These further numbers aren't settled. A state at a charge of 0 isn't counted, since some of the charge is in a band. If it is counted, then by DD-RSH-CAM's own states, at +1 and 0, (+1/0) lies 0.41 eV inside the conduction band. The energy of so spread an electron depends on the cell. At its one k-point, the perfect crystal's lowest empty level lies 0.55 eV above the conduction-band bottom, and the electron gains up to 0.11 eV by exchange with itself.", "A shallow level's depth isn't the hybrid's own, since the model takes the mass and permittivity that the study in r²SCAN used."]}, "run_times": ["HSE06 single point, with a search for lower states, in our DFT code (50 atoms): 181 s on 8 vCPUs (AMD EPYC).", "HSE06 relaxation, with a search for lower states, in our DFT code, 3 runs (50 atoms): 203 to 592 s each on 8 vCPUs (AMD EPYC).", "HSE06 band edges of the host in our DFT code (5 atoms): 5 s on 16 vCPUs (AMD EPYC).", "HSE06 relaxation of the host's own cell in our DFT code (5 atoms): 45 s on 8 vCPUs (Intel Xeon).", "HSE06 band edges of the host in our DFT code (5 atoms): 14 s on 8 vCPUs (AMD EPYC).", "DD-RSH-CAM single point, with a search for lower states, in our DFT code (50 atoms): 342 s on 8 vCPUs (AMD EPYC).", "DD-RSH-CAM relaxation, with a search for lower states, in our DFT code, 3 runs (50 atoms): 187 to 737 s each on 8 vCPUs (AMD EPYC, Intel Xeon).", "DD-RSH-CAM band edges of the host in our DFT code, 2 runs (5 atoms): 8 to 17 s each on 16 vCPUs (AMD EPYC, Intel Xeon).", "DD-RSH-CAM relaxation of the host's own cell in our DFT code (5 atoms): 32 s on 8 vCPUs (AMD EPYC).", "HSE06 single point of a reference in our DFT code, 2 runs (2 atoms): 16 to 21 s each on 8 vCPUs (AMD EPYC).", "r²SCAN+rVV10 single point, with a search for lower states, in our DFT code, 2 runs (50 atoms): 106 to 154 s each on 8 vCPUs (Intel Xeon).", "r²SCAN+rVV10 single point of a reference in our DFT code, 2 runs (2 atoms): 7 to 14 s each on 8 vCPUs (AMD EPYC, Intel Xeon)."]}